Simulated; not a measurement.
{"formula": "ZnWO4", "space_group": "P2/c", "property": "the elastic constants, and the bulk, shear and Young's moduli", "method": {"name": "small strains, starting from the crystal as relaxed in revTPSS", "program": "VASP 6.6.1", "run_in": "revTPSS", "as_run": ["VASP strained the relaxed crystal, in revTPSS."], "in_general": "The cell is strained slightly along each independent direction, its atoms are relaxed, and the elastic constants are read from the stresses, in the ground state's own method and magnetic order. The moduli are Hill's means for a dense polycrystal at 0 K. They say how a perfect crystal gives at first, and nothing of when it yields or breaks. Our DFT code, VASP or ABINIT gives the forces and stresses, and our own scripts fit the constants to them. Outside our DFT code they also relax the atoms, and they correct VASP's stress for its cutoff."}, "notes": ["VASP strained the relaxed crystal, in revTPSS."], "values": {"bulk_modulus_in_GPa": 155, "shear_modulus_in_GPa": 55, "Young's_modulus_in_GPa": 147}, "structure": {"cell": {"a": 4.702, "b": 5.73, "c": 4.93, "beta": 90.57}, "sites": [["Zn", "2e", 0, 0.178, 0.25], ["W", "2f", 0.5, 0.682, 0.25], ["O", "4g", 0.2431, 0.1229, 0.5981], ["O", "4g", 0.2835, 0.3947, 0.0646]], "relaxed_in": "revTPSS", "starting_structure": "a measured one from the Crystallography Open Database"}, "notes_on_the_results": {"notes": ["Elastic constants in GPa (atoms relaxed under strains of about 1%, x along a and y in the plane of a and b): C₁₁ = 230, C₁₂ = 112, C₁₃ = 121, C₂₂ = 210, C₂₃ = 113, C₃₃ = 282, C₄₄ = 66.0, C₅₅ = 69.7, C₆₆ = 30.1, C₁₅ = 11.0, C₂₅ = 7.1, C₃₅ = 12.4, C₄₆ = −6.8.", "A polycrystal, by Hill's mean: bulk modulus 155 GPa, shear modulus 54.9 GPa, Young's modulus 147 GPa, Poisson's ratio 0.34."]}, "run_times": {"this_calculation": ["The learned potential PET-OMat, finite-difference Hessian to precondition DFT's relaxation, 9 runs (12 atoms): 8 to 12 s each on 4 vCPUs (AMD EPYC), summing to 98 s.", "VASP, revTPSS relaxation in a fixed cell for the elastic constants, 9 runs (12 atoms, 150 k-points): from 3.0 min (2 steps) to 10 min (5 steps) on 16 vCPUs, summing to 58 min.", "Together these used 16 vCPU-hours."]}}